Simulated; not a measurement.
{"step": "CH3CHCH2* → CH2CHCH2* + H*", "face": "CoSi₂(111)", "about": "Part of a network of reactions for the thermal atomic layer deposition of CoSi2 on itself. The slab was cut from the crystal at rev-vdW-DF2's lattice (a = 5.349 Å), and is 10.7 Å thick, with its lowest 50% of atoms held and Si outermost. In rev-vdW-DF2 it had the lowest surface energy of 18 endings of 9 low-index faces that aren't polar, each in its smallest cell, at chemical potentials midway between those of the film's equilibria with its two neighbouring solids. In rev-vdW-DF2's tests of this slab with Cl, CO and an adatom, a finer k-mesh than the energies' moved an energy of adsorption by up to 0.02 eV (1.6%), a wider cell (where the site was the same) by 0.01 eV (1.2%), and more held layers by 0.09 eV (7.5%), where the percentages are of those energies' mean size.", "method": "Plane-wave PAW DFT in our DFT code. rev-vdW-DF2 made the structures and vibrations, from starts that learned potentials proposed, and r²SCAN+rVV10, optB88-vdW and RPBE are single points on those structures. optB88-vdW is close kin to rev-vdW-DF2, so their agreement shows little, and RPBE has no dispersion, so it binds large fragments too weakly. A star marks what is adsorbed. Each fragment is alone in its cell on a clean face, where a film that grows is crowded and rough. Energies are electronic, with no zero-point energy unless they say so. The slab is Co36Si72, with its lowest 54 atoms held, in a cell of 1.12 nm² by 27.5 Å, with a dipole correction. Its k-mesh is 2×2 shifted for structures and 3×3 shifted for energies, which are extrapolated from a Gaussian smearing of 0.2 eV. Each energy had a search for lower electronic states. rev-vdW-DF2's also tested for a magnet, and the other methods have spin only where it found one. Wavenumbers are with the slab held still, so by the reduced mass the stretch of a bond to one of its atoms is too low, by up to about half where that atom is much the lighter. Reactants and products are each at their lowest found, and apart, from runs that aren't among those timed here. Free molecules and solids were relaxed in rev-vdW-DF2 too, in cells and meshes of their own, and each method has one cutoff for them and the slab. Atoms count as bonded within 1.22 times the sum of their covalent radii plus 0.1 Å, and hollows of different stacking aren't told apart.", "search": "The learned potential PET-MAD began 18 scans and 40 guesses with the bonds half made, and refined the lowest, which it also tried at 24 other places. Another learned potential climbed from 32 copies of the lowest tops. DFT tried 4 of the lowest paths, and a lower one may exist. Moves between sites and conformers are taken to be faster than the step. One calculator jumped between all these structures, which is the likely cause of any warning on its trajectory's energy.", "known_errors": ["Against 15 barriers of small molecules on Ru, Rh, Ir and NiAl, derived from measurements (three are those of functionals that match molecular beams, one of them RPBE), the mean absolute error was 0.41 eV (46% of the mean size) in rev-vdW-DF2, 0.50 (55%) in r²SCAN+rVV10, 0.35 (39%) in optB88-vdW and 0.16 (18%) in RPBE. On average rev-vdW-DF2 put the 7 from the gas 0.56 eV (77%) too low, the 5 splittings on the surface 0.29 eV (31%) too low and the 3 recombinations 0.28 eV (22%) too high. In rev-vdW-DF2, 29 differences between them of over 0.2 eV (0.87 on average) were 58% off, and 86% had the right sign. So rev-vdW-DF2 missed our pass mark (0.2 eV and 25%, with differences under 50% off and 85% right in sign). RPBE met it. Trends between faces are barely tested. No measured case had a halogen, a precursor or a large ligand, or was on Mo or a silicide.", "A random 162 steps were searched again on PET-MAD alone, about three times as hard and from another seed. In rev-vdW-DF2 its top was over 0.1 eV lower (about 14% of a typical barrier) in 24, and that much higher in 11. Only 10 of the lower ones were converged saddles that lead to the products, and those were at most 0.5 eV lower.", "As a test of the program alone, VASP made r²SCAN+rVV10 single points on the same structures for 1099 steps of smaller fragments without spin. Its barriers differed from our DFT code's by a mean 0.004 eV (0.6% of their mean size), and by at most 0.03."], "outcome": "The top is a saddle that was converged on DFT's forces, with a negative curvature along its mode. DFT relaxations from its two sides gave the structures before and after it. Those could stop at 0.05 eV/Å, so either may be a shelf and no true minimum.", "top_above_the_reactants_eV": {"rev-vdW-DF2": 0.67, "r²SCAN+rVV10": 0.81, "optB88-vdW": 0.6, "RPBE": 0.61, "range": "0.21 eV, 31% of their mean size (0.21 eV without RPBE)"}, "top_above_the_free_molecule_eV": {"rev-vdW-DF2": 0.02, "r²SCAN+rVV10": -0.14, "optB88-vdW": 0.07, "RPBE": 0.81, "range": "0.95 eV, 365% of their mean size (0.21 eV without RPBE)", "signs": "differ"}, "reaction_energy_eV": {"rev-vdW-DF2": -0.09, "r²SCAN+rVV10": -0.23, "optB88-vdW": -0.05, "RPBE": -0.01, "range": "0.22 eV, of values near zero (0.18 eV without RPBE)", "signs": "too near zero to tell"}, "rates": {"about": "By transition-state theory, at kT/h over the highest in free energy of the top and the two sides, with no tunnelling, diffusion or count of equivalent paths. Where two fragments meet, a constant is per site, and is to be multiplied by both coverages. The adsorbate's atoms vibrate harmonically on a rigid slab, with imaginary modes and those under 50 cm⁻¹ raised to that, which understates the entropy of what is loosely bound.", "°C": [200, 300, 400], "forward": {"rev-vdW-DF2_zero_point_change_to_the_top_eV": -0.16, "rev-vdW-DF2_prefactor_over_the_top_at_300_°C_per_s": "1.3e+13", "log10_rate_constant_per_s": {"rev-vdW-DF2": [7.6, 8.7, 9.4], "r²SCAN+rVV10": [6.1, 7.4, 8.3], "optB88-vdW": [8.4, 9.3, 10.0], "RPBE": [8.3, 9.2, 9.9], "range": [2.3, 1.9, 1.7], "range_without_RPBE": [2.3, 1.9, 1.7]}}, "backward": {"rev-vdW-DF2_zero_point_change_to_the_top_eV": -0.06, "rev-vdW-DF2_prefactor_over_the_top_at_300_°C_per_s": "3.9e+13", "log10_rate_constant_per_s": {"rev-vdW-DF2": [6.0, 7.4, 8.4], "r²SCAN+rVV10": [3.0, 4.9, 6.2], "optB88-vdW": [7.3, 8.4, 9.3], "RPBE": [7.5, 8.7, 9.5], "range": [4.5, 3.8, 3.3], "range_without_RPBE": [4.3, 3.5, 3.1]}}, "from_the_gas": {"about": "Of an ideal gas that is trapped at every collision, and then either leaves or takes this step, on 15 sites a nm².", "collisions_per_site_and_s_at_10_Pa": [12000.0, 11000.0, 10000.0], "log10_chance_per_collision": {"rev-vdW-DF2": [-3.7, -3.7, -3.7], "r²SCAN+rVV10": [-2.0, -2.3, -2.5], "optB88-vdW": [-4.1, -4.1, -4.1], "RPBE": [-12.1, -10.7, -9.6], "range": [10.1, 8.4, 7.1], "range_without_RPBE": [2.1, 1.8, 1.6]}}}, "in_rev-vdW-DF2": {"apart": {"CH3CHCH2*": "C to 1 Co and 1 Si (×2)", "CH2CHCH2*": "C to 1 Co and 1 Si; C to 1 Co; C to 1 Si", "H*": "H to 1 Co and 1 Si"}, "along_the_path": {"before": {"eV_against_the_top_on_the_structures_mesh": -0.41, "parting_C6–H9_Å": 1.11, "bonded": "no bond to the slab"}, "top": {"eV_against_the_top_on_the_structures_mesh": 0.0, "parting_C6–H9_Å": 1.45, "bonded": "C to 1 Si"}, "after": {"eV_against_the_top_on_the_structures_mesh": -0.53, "parting_C6–H9_Å": 2.68, "bonded": "C to 1 Si; H to 1 Co and 1 Si"}}, "at_the_top": {"bonds_to_the_slab_Å": {"C1–Si(s)": [2.02]}, "own_bonds_Å": {"C1–H2": 1.1, "C1–H3": 1.1, "C1–C4": 1.44, "C4–H5": 1.09, "C4–C6": 1.39, "C6–H7": 1.09, "C6–H8": 1.1}, "bader_charge_e": -0.42, "bader_charges_e": {"C1": -0.48, "H2": 0.03, "H3": 0.04, "C4": -0.01, "H5": 0.04, "C6": -0.09, "H7": 0.04, "H8": 0.04, "H9": -0.03}, "work_function_eV": {"clean": 5.15, "with_it": 4.63}, "largest_move_of_a_slab_atom_Å": 0.08, "wavenumbers_cm-1": "1012i 66 111 114 221 322 395 423 542 745 810 893 946 987 1005 1040 1134 1195 1243 1372 1426 1510 2964 3008 3031 3051 3095", "structure_Å": "C1 0.00 0.00 2.08; H2 0.80 -0.71 2.31; H3 -0.99 -0.44 2.25; C4 0.20 1.33 2.59; H5 -0.67 1.99 2.66; C6 1.47 1.89 2.62; H7 1.60 2.92 2.97; H8 2.33 1.24 2.80; H9 1.75 1.96 1.20; Si(s) 0.08 0.15 0.06"}}, "notes": ["In RPBE the reactant lies above the free molecule at this structure, so that method's rates here mean little.", "No barrier was sought between the gas and its adsorbed state."], "run_times": ["a search for a fragment's poses with the learned potential PET-MAD (117 atoms): 470 s on 16 vCPUs (AMD EPYC).", "a search for a step's saddles with the learned potential PET-MAD (117 atoms): 956 s on 16 vCPUs (AMD EPYC).", "rev-vdW-DF2 search for a saddle and its ends in our DFT code, with the learned potential PET-MAD choosing the steps, 2 runs (117 atoms): 679 to 1,125 s each on 16 vCPUs (AMD EPYC).", "rev-vdW-DF2 relaxation of a slab in our DFT code (108 atoms): 32 s on 16 vCPUs (AMD EPYC).", "rev-vdW-DF2 single point on a slab in our DFT code, with a search for lower electronic states, 3 runs (108 to 117 atoms): 19 to 386 s each on 16 vCPUs (AMD EPYC).", "r²SCAN+rVV10 single point on a slab in our DFT code, with a search for lower electronic states, 2 runs (108 to 117 atoms): 115 to 223 s each on 16 vCPUs (AMD EPYC).", "optB88-vdW single point on a slab in our DFT code, with a search for lower electronic states, 2 runs (108 to 117 atoms): 45 to 81 s each on 16 vCPUs (AMD EPYC).", "RPBE single point on a slab in our DFT code, with a search for lower electronic states, 2 runs (108 to 117 atoms): 34 to 68 s each on 16 vCPUs (AMD EPYC).", "searches for saddles and their ends with a learned potential, and not DFT (117 atoms): 22 s on one shared H100.", "rev-vdW-DF2 force constants of an adsorbate by finite differences in our DFT code, 2 runs (117 atoms): 500 to 547 s each on 16 vCPUs (AMD EPYC)."]}